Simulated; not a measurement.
{"formula": "CaV3O8", "space_group": "C2/m", "property": "a calculation that gave no result", "of": {"calculation": "a core-hole calculation", "settings": {"element": "V", "functional": "r2scan+u"}}, "method": {"name": "a core-hole calculation in r²SCAN+U, for the crystal as relaxed in r²SCAN+U (U = 1 eV on V)", "program": "dft"}, "notes": ["The remaining notes are on the crystal's structure and ground state.", "r²SCAN+U can choose the wrong magnetic order, or give one to a crystal that really has none.", "A U can give moments to a compound with one d electron that really has none, as it does the metal SrVO₃, and VO₂, whose ions really pair."], "caution": "The crystal's structure or ground state is in some doubt; see the notes after the results.", "structure": {"cell": {"a": 8.387, "b": 5.614, "c": 6.78, "beta": 90.91}, "sites": [["Ca", "2a", 0, 0, 0], ["V", "2c", 0, 0, 0.5], ["V", "4i", 0.3629, 0, 0.726], ["O", "4i", 0.2172, 0, 0.5434], ["O", "4i", 0.2794, 0, 0.9427], ["O", "8j", 0.0237, 0.2402, 0.2903]], "relaxed_in": "r²SCAN+U (U = 1 eV on V)", "starting_structure": "a calculated one from the Open Quantum Materials Database"}, "ground_state": {"method": "r²SCAN+U", "program": "dft", "energy_above_hull_meV_per_atom": 16, "magnetic_order": "ferromagnetic", "kind_of_order_is_decided_in_this_method": false}, "notes_on_the_results": {"notes": ["The DFT code gave no binding energy, since with the hole the supercell's moments or occupations changed by more than it allows for a hole.", "The remaining notes are on the crystal's structure and ground state.", "Learned potentials relaxed some other structures of this formula and put them higher, and DFT didn't calculate them, so one may still be lower.", "The magnetic order is undecided, since the lowest states are too close to rank with confidence.", "The gap depends on the order: in r²SCAN+U and on the same k-points, another state, with opposed spins and no net moment, has a gap that is 0.19 eV wider."]}, "run_times": {"this_calculation": ["r²SCAN+U single point (12 atoms, 48 k-points, spin-polarised): 6 s on 4 vCPUs (AMD EPYC).", "PBEsol+U DFPT permittivity and Born charges with their ground state (12 atoms, 245 k-points, 384-point k-mesh for the field's response in a reduced basis, spin-polarised): 2.8 min on 16 vCPUs (AMD EPYC).", "pydefect, image-charge correction: 2 s on 4 vCPUs (Intel Xeon).", "r²SCAN+U ΔSCF core-level binding energy from a ground state and a core-hole run, with its final state rejected (48 atoms, 12 k-points, spin-polarised): 76 s on 16 vCPUs (AMD EPYC).", "Together these used 66 vCPU-minutes."]}}